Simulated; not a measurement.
{"formula": "RbSnS3", "space_group": "P-1", "property": "orbital make-up of the electronic states", "method": {"name": "r²SCAN+rVV10, with Löwdin's projections of the states", "program": "our DFT code", "known_error": "In our tests on 61 crystals, our DFT code and VASP agreed within 0.05 eV on a centre and 1 point on a share nine times in ten, but another choice of orbitals often changes a share by 10 to 60% of itself, and typically moves a centre by 0.1 eV, or by 0.3 for an early metal's d and 0.7 for a metal's p."}, "notes": ["Our DFT code projects the states on free atoms' orbitals, made orthogonal by Löwdin's method, and our own script averages over energy, so counts and shares are approximate.", "A shell's centre is the mean energy of the middle 80% of its filled states, over all its element's atoms, and its marks are the means around their 10% and 90% points. Its count includes its share of the bonds, so a formally empty shell has one too.", "Energies are from the valence-band top, and states are counted down to −17 eV. A shell may have gaps between its marks, so its centre is a mean and needn't be a level. Weight in a distant band can pull a mark far out, and the centre too.", "The shares of the highest filled and the lowest empty state are means over any states that are degenerate with them. Those within 0.3 eV can differ, since a flatter band nearby can outweigh that state.", "The rest of the states lies in shells that aren't named, such as most elements' outer s, or in no orbital, as between the atoms. Most metals' empty p shells aren't projected on, so their neighbours' counts and shares take in part of that weight.", "These states are calculated without spin–orbit coupling, which would split Rb 4p and Sn 5p.", "The remaining notes are on the crystal's structure and ground state.", "The gap in r²SCAN+rVV10 is typically 20 to 30% too narrow, by our tests."], "structure": {"cell": {"a": 6.694, "b": 6.616, "c": 7.761, "alpha": 94.58, "beta": 115.9, "gamma": 109.68}, "sites": [["Rb", "2i", 0.2385, 0.1875, 0.3652], ["Sn", "2i", 0.2249, 0.5227, 0.9247], ["S", "2i", 0.1723, 0.6212, 0.6077], ["S", "2i", 0.2358, 0.6933, 0.2195], ["S", "2i", 0.3266, 0.205, 0.9451]], "relaxed_in": "r²SCAN+rVV10", "starting_structure": "a calculated one, made by putting other elements into a structure from the Materials Project or the Crystallography Open Database and relaxing it with the learned potential PET-OMat"}, "values": {"filled_shells": {"Rb 4p": {"electrons_per_atom": 6.0, "centre_eV": -10.24, "lower_mark_eV": -10.4, "upper_mark_eV": -10.1}, "Sn 5s": {"electrons_per_atom": 1.2, "centre_eV": -7.97, "lower_mark_eV": -13.4, "upper_mark_eV": -5.1}, "Sn 5p": {"electrons_per_atom": 2.0, "centre_eV": null, "lower_mark_eV": null, "upper_mark_eV": -1.9}, "S 3p": {"electrons_per_atom": 4.7, "centre_eV": -2.15, "lower_mark_eV": -5.3, "upper_mark_eV": -0.5}}, "shares_within_0.3_eV_of_the_valence_band_top_percent": {"S 3p": 96, "Sn 5p": 1, "the rest": 3}, "shares_within_0.3_eV_of_the_conduction_band_bottom_percent": {"S 3p": 50, "Sn 5s": 36, "Sn 5p": 5, "the rest": 9}, "shares_of_the_highest_filled_state_percent": {"S 3p": 97, "Sn 5p": 1, "the rest": 2}, "shares_of_the_lowest_empty_state_percent": {"S 3p": 54, "Sn 5s": 37, "Sn 5p": 1, "the rest": 8}}, "ground_state": {"method": "r²SCAN+rVV10", "program": "our DFT code", "energy_above_hull_meV_per_atom": 9, "magnetic_order": "none"}, "notes_on_the_results": {"notes": ["Part of Sn 5p lies far down, among the s bands, which pull its lower mark down to −12.6 eV, and can pull its centre too, which comes out at −5.69 eV, so neither is given as a value.", "The highest energy at which Rb 4p holds most of the states is −10.07 eV, and the next band begins 2.65 eV above that."]}, "run_times": {"this_property": ["Our DFT code, r²SCAN+rVV10 single point with density of states (10 atoms, 80 k-points, 810-point k-mesh for the density of states): 78 s on 16 vCPUs (Intel Xeon)."]}}